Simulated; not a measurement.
{"fragment": "Al(CH3)2Cp", "formula": "AlC7H11", "abbreviations": {"Cp": "cyclopentadienyl, C5H5"}, "face": "CoAl(110)", "about": "Part of a network of reactions for the thermal atomic layer deposition of CoAl on itself. The slab was cut from the crystal at rev-vdW-DF2's lattice (a = 2.839 Å), and is 6.2 Å thick, with its lowest 50% of atoms held and Al and Co outermost. It's the face that NiAl and RhAl have lowest in rev-vdW-DF2, and its surface energy is 5% above that of CoAl's own lowest, (210), at the middle of the film's range of chemical potentials. In rev-vdW-DF2's tests of this slab with Cl, CO and an adatom, a finer k-mesh than the energies' moved an energy of adsorption by up to 0.02 eV (0.8%), a wider cell (where the site was the same) by 0.006 eV (0.3%), and more held layers by 0.04 eV (1.9%), where the percentages are of those energies' mean size. The clean slab has no moment in rev-vdW-DF2, but r²SCAN+rVV10 has a magnetic state that is 41 meV an atom lower, which isn't used.", "method": "Plane-wave PAW DFT. rev-vdW-DF2 made the structures and vibrations, from starts that learned potentials proposed, and r²SCAN+rVV10, optB88-vdW and RPBE are single points on those structures. optB88-vdW is close kin to rev-vdW-DF2, so their agreement shows little, and RPBE has no dispersion, so it binds large fragments too weakly. A star marks what is adsorbed. Each fragment is alone in its cell on a clean face, where a film that grows is crowded and rough. Energies are electronic, with no zero-point energy unless they say so. The slab is Al32Co32, with its lowest 32 atoms held, in a cell of 0.91 nm² by 22.5 Å, with a dipole correction. Its k-mesh is 2×2 shifted for structures and 3×3 shifted for energies, which are extrapolated from a Gaussian smearing of 0.2 eV. Each energy had a search for lower electronic states. rev-vdW-DF2's also tested for a magnet, and the other methods have spin only where it found one. Free molecules and solids were relaxed in rev-vdW-DF2 too, in cells and meshes of their own, and each method has one cutoff for them and the slab. Atoms count as bonded within 1.22 times the sum of their covalent radii plus 0.1 Å, and hollows of different stacking aren't told apart. Wavenumbers are with the slab held still, so by the reduced mass the stretch of a bond to one of its atoms is too low, by up to about half where that atom is much the lighter.", "search": "The learned potential PET-MAD relaxed 112 starts, which were made by docking it at random sites. It then tried 96 changes to the lowest. Another learned potential relaxed 144 more starts. DFT relaxed 6 of the proposed structures. Its state came from none of those searches' starts, but from a second search or a saddle's descent.", "known_errors": ["Against 9 binding energies of H, O and small molecules on Ru, Rh and Ir, derived from measurements, the mean absolute error was 0.33 eV (29% of the mean size) in rev-vdW-DF2, 0.49 (43%) in r²SCAN+rVV10, 0.33 (29%) in optB88-vdW and 0.29 (25%) in RPBE. In rev-vdW-DF2, all of them were too strong. RPBE's error is mostly that of NH₃ and two alkanes, which it binds too weakly or not at all. In rev-vdW-DF2, 7 differences between them of over 0.2 eV (0.61 on average) were 25% off, and 100% had the right sign. So rev-vdW-DF2 missed our pass mark (0.2 eV and 25%, with differences under 50% off and 85% right in sign). Trends between faces are barely tested. No measured case had a halogen, a precursor or a large ligand, or was on Mo or a compound.", "In all 26 whole reactions that were checked against tabulated enthalpies (of metal halides, carbonyls and RuO₄), all four methods put the way from the gaseous precursor to the film too far uphill, by a mean 1.6 to 1.9 eV a molecule (47% to 57% of the mean size). Their spread doesn't show this error, and how it's shared among the steps is unknown.", "A random 75 early fragments were searched again, about three times as hard and from another seed. In rev-vdW-DF2 that found a state over 0.1 eV lower (3% of a mean formation energy) in 6 of them, by at most 0.8 eV. The larger ones among them had had about 50 to 65 starts on PET-MAD, where later ones have 112."], "first_starts_that_became_something_else_on_PET-MAD": {"Al(CH3)(Cp)* + CH3*": 35, "Al(CH3)2* + (Cp)*": 6, "Al(Cp)* + 2 CH3*": 1, "Al(CH3)* + cyclo[CH(CH3)CHCHCHCH]*": 1, "others": 1}, "adsorption_energy_eV": {"reaction": "Al(CH3)2Cp(g) → Al(CH3)2(Cp)*", "rev-vdW-DF2": -1.9, "r²SCAN+rVV10": -2.41, "optB88-vdW": -1.55, "RPBE": 0.13, "range": "2.54 eV, 170% of their mean size (0.86 eV without RPBE)", "signs": "differ, but only by RPBE's"}, "formation_energy_eV": {"reaction": "Al(solid) + 7 CH4(g) → Al(CH3)2(Cp)* + 8.5 H2(g)", "rev-vdW-DF2": 5.15, "r²SCAN+rVV10": 5.48, "optB88-vdW": 5.29, "RPBE": 7.94, "range": "2.79 eV, 47% of their mean size (0.33 eV without RPBE)", "signs": "agree"}, "desorption": {"about": "Whole, by detailed balance with an ideal gas, assuming that every collision sticks with no barrier, on 15 sites a nm². It may react sooner. The adsorbate's atoms vibrate harmonically on a rigid slab, with imaginary modes and those under 50 cm⁻¹ raised to that, which understates the entropy of what is loosely bound.", "°C": [200, 300, 400], "rev-vdW-DF2_zero_point_change_on_adsorbing_eV": -0.06, "free_energy_of_adsorption_at_10_Pa_eV": {"rev-vdW-DF2": [-0.37, -0.04, 0.3], "r²SCAN+rVV10": [-0.88, -0.55, -0.21], "optB88-vdW": [-0.03, 0.31, 0.64]}, "log10_rate_constant_per_s": {"rev-vdW-DF2": [-0.1, 3.5, 6.0], "r²SCAN+rVV10": [-5.5, -1.0, 2.2], "optB88-vdW": [3.6, 6.6, 8.6], "range": [9.1, 7.6, 6.4]}, "unbound_at_this_structure_or_too_weakly_bound_for_a_rate_in": ["RPBE"]}, "in_rev-vdW-DF2": {"bonded": "Al to 2 Al and 1 Co; C to 1 Al and 2 Co; H to 1 Co; C to 1 Al and 1 Co (×2); C to 1 Co (×2); C to 1 Al", "bonds_to_the_slab_Å": {"Al1–Co(s)": [2.29], "Al1–Al(s)": [2.79, 2.91], "C6–Co(s)": [2.14, 2.19], "C6–Al(s)": [2.37], "H9–Co(s)": [1.64], "C10–Co(s)": [2.13], "C10–Al(s)": [2.34], "C12–Co(s)": [2.04], "C14–Al(s)": [2.49], "C16–Co(s)": [2.13], "C16–Al(s)": [2.41], "C18–Co(s)": [2.04]}, "own_bonds_Å": {"Al1–C2": 1.97, "Al1–C6": 2.26, "Al1–H8": 1.95, "C6–H9": 1.22, "C10–C12": 1.45, "Al1–C14": 2.08, "C12–C14": 1.51, "C14–C16": 1.55, "C10–C18": 1.5, "C16–C18": 1.45}, "bader_charge_e": -0.84, "bader_charges_e": {"Al1": 2.06, "C2": -0.71, "C6": -0.63, "C10": -0.33, "C12": -0.16, "C14": -0.65, "C16": -0.29, "C18": -0.2}, "work_function_eV": {"clean": 5.0, "with_it": 3.95}, "d_band_centre_of_the_bonded_atoms_when_clean_eV": -0.72, "largest_move_of_a_slab_atom_Å": 0.21, "wavenumbers_cm-1": "45 74 93 131 145 159 199 235 266 282 302 308 335 339 382 398 531 564 619 635 662 714 722 734 800 836 855 892 924 935 961 964 982 1025 1039 1129 1153 1176 1205 1234 1292 1307 1393 1403 1424 1627 1811 2656 2785 2798 2924 2991 3010 3010 3031 3036 3043", "poses_and_their_eV_above_it_on_the_structures_mesh": [["Al to 2 Al and 1 Co; C to 1 Al and 2 Co; H to 1 Co; C to 1 Al and 1 Co (×2); C to 1 Co (×2); C to 1 Al", 0.0], ["Al to 1 Al and 2 Co; C to 1 Co (×2); C to 1 Al; C to 1 Al and 1 Co; H to 1 Co", 0.26]], "structure_Å": "Al1 0.00 0.00 2.05; C2 0.13 1.03 3.72; H3 -0.55 0.65 4.50; H4 1.15 0.97 4.13; H5 -0.10 2.09 3.55; C6 -2.10 -0.68 1.55; H7 -2.94 -0.07 1.97; H8 -1.61 -1.00 2.52; H9 -2.61 -1.78 1.47; C10 2.80 -3.11 1.79; H11 3.79 -3.36 2.19; C12 2.23 -1.79 1.95; H13 2.83 -1.00 2.41; C14 0.77 -1.91 2.32; H15 0.66 -1.93 3.43; C16 0.45 -3.37 1.89; H17 -0.42 -3.83 2.38; C18 1.69 -4.12 1.84; H19 1.83 -5.05 2.40; Al(s) 1.69 0.31 -0.14; Al(s) 0.06 -2.01 -0.06; Co(s) -0.90 0.22 -0.05; Al(s) -3.34 0.41 -0.14; Co(s) -2.39 -1.94 -0.15; Al(s) 3.37 -4.37 -0.10; Co(s) 2.58 -2.04 -0.04; Co(s) 0.86 -4.23 -0.02"}, "doubts": ["Some of these results are doubtful; see the notes after them."], "notes_on_the_results": {"doubts": ["It has a ring that lies on the slab, and holds its Al by only one carbon, so it's well on the way to splitting.", "In DFT 4 of its 6 starts didn't stay whole, and the lowest of those became Al(CH3)(Cp)* + CH3*, so this minimum may be a high and short-lived one, whose energy is no guide to how strongly the face binds it."]}, "run_times": ["a search for a fragment's poses with the learned potential PET-MAD (83 atoms): 1,166 s on 16 vCPUs (AMD EPYC).", "relaxations with a learned potential, and not DFT (83 atoms): 28 s on one shared H100.", "rev-vdW-DF2 relaxation of a slab, 7 runs (64 to 83 atoms): 17 to 346 s each on 16 vCPUs (AMD EPYC).", "rev-vdW-DF2 single point on a slab, with a search for lower electronic states, 3 runs (64 to 83 atoms): 11 to 441 s each on 16 vCPUs (AMD EPYC).", "r²SCAN+rVV10 single point on a slab, with a search for lower electronic states, 2 runs (64 to 83 atoms): 62 to 126 s each on 16 vCPUs (AMD EPYC).", "optB88-vdW single point on a slab, with a search for lower electronic states, 2 runs (64 to 83 atoms): 23 to 50 s each on 16 vCPUs (AMD EPYC).", "RPBE single point on a slab, with a search for lower electronic states, 2 runs (64 to 83 atoms): 15 to 34 s each on 16 vCPUs (AMD EPYC).", "rev-vdW-DF2 force constants of an adsorbate by finite differences in the DFT code, 4 runs (83 atoms): 358 to 486 s each on 16 vCPUs (AMD EPYC, Intel Xeon)."]}